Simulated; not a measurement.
{"formula": "HfPt4Zn2In", "space_group": "P4/mmm", "property": "Bader charges", "method": {"name": "r²SCAN, with Bader's analysis of the density", "program": "our DFT code", "known_error": "In our tests on over 100 crystals, our DFT code's and VASP's mean charges of an element differed by 0.01 e in the median, and by about 0.3 e at most, in perchlorates, where our DFT code's match a calculation with all the electrons."}, "notes": ["Sites are numbered by element in the order of the structure's list, and are given only where an element's atoms differ by 0.05 e or more.", "A Bader charge is not an oxidation state: in a salt it's usually smaller, and in an alloy it also counts how the atoms share the space.", "Our own script averages the atoms' charges, and gives any maximum of the density on a bond between two like atoms of a non-metal or metalloid to those atoms.", "Electrons between the atoms, as in an electride, count as an atom's unless the density has a maximum there.", "The values leave out spin–orbit coupling."], "values": {"mean_charges_e": {"Hf": 1.92, "Pt": -0.99, "Zn": 0.54, "In": 0.96}, "charges_of_unlike_sites_e": {"Zn1": 0.45, "Zn2": 0.62}, "mean_basin_volumes_Å3": {"Hf": 11.9, "Pt": 20.2, "Zn": 11.3, "In": 13.7}}, "structure": {"cell": {"a": 4.726, "c": 5.778}, "sites": [["Hf", "1a", 0, 0, 0], ["Pt", "4i", 0, 0.5, 0.2521], ["Zn", "1b", 0, 0, 0.5], ["Zn", "1c", 0.5, 0.5, 0], ["In", "1d", 0.5, 0.5, 0.5]], "relaxed_in": "r²SCAN", "starting_structure": "a calculated one from the Open Quantum Materials Database"}, "ground_state": {"method": "r²SCAN", "program": "our DFT code", "energy_above_hull_meV_per_atom": 84, "magnetic_order": "none"}, "run_times": {"this_property": ["Our DFT code, r²SCAN single point with Bader charges (8 atoms, 720 k-points): 39 s on 4 vCPUs (Intel Xeon)."]}}